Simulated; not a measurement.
{"what": "The passage of one Ga atom through graphene with a six-atom hole (one ring) whose 6 rim atoms are replaced by N.", "series": ["Metals through graphene with a six-atom hole (one ring) whose 6 rim atoms are replaced by N (the metal changes)", "Ga through openings in graphene (the opening changes)"], "method": "Plane-wave PAW DFT in our DFT code, with a smooth cutoff about 510 eV, Gaussian smearing of 0.05 eV, a dipole correction and a search for lower electronic states at each minimum and top. Structures, and every value that names no other method, are from r²SCAN+rVV10 on a shifted 2×2 k-mesh, at its own lattice constant. The values of HSE06+rVV10, rev-vdW-DF2, RPBE are single points at those structures, and not their own minima or saddles. HSE06's rVV10 has our DFT code's own fitted damping. RPBE has no dispersion. Each value under energies includes the change that r²SCAN+rVV10 gave on a shifted 4×4 k-mesh. The periodic cell is neutral, with one guest, and the sheet free-standing, with no substrate, metal film or field. Energies are static, with no zero-point or thermal terms, and with collinear spin and no spin–orbit coupling.", "search": "The learned potential PET-MAD-S 1.6 proposed the structures: it dropped the atom on up to ten spots of each face (or of one, where they're alike) and put it at 16 random places in the sheet, all within 3.4 Å of the defect's middle. The minima and tops given here were then relaxed in r²SCAN+rVV10, with every atom free and the cell fixed, the tops by a climbing elastic band. The atom was also dropped into the widest channel in r²SCAN+rVV10 itself. The path is the lowest over all those hops, which may be joined through copies by symmetry. Hops that looked far lower than the highest weren't climbed. No path was tried on which the atom stays behind in place of one of the sheet's, so a lower route may exist.", "lab_check": "The barriers are unchecked, as we found no measured one for a metal's passage through a known opening. Against related measurements, mostly on supported sheets or bulk crystals, r²SCAN+rVV10 missed two of our marks. Taking a top under the free atom's energy plus 0.3 eV as passable, it gave 4 of 5 reported outcomes (3 of them inferred with DFT's help), but not the only one that was blocked, Au at bilayer silica. For K on graphene it gave a binding 46% (0.46 eV) stronger, and a height just over 7% lower, than those on graphite, against marks of 25% and 7%. It met our marks on 6 bond lengths in graphene's holes (1.2% off on average; 4 are EXAFS fits of N-doped carbon powders) and on adatoms' sites and magnetism (5 of 6 right, but not Co's site).", "known_errors": "The search can miss a lower path or minimum. A second one, with other random starts and twice the effort, moved 5 of 58 random cases' barriers by over 0.1 eV: one down by 0.4 eV (53%), and four up by 8 to 14%. Another learned potential led DFT to a barrier over 0.1 eV lower in 2 of 27 (by 4 to 5%), and to such a deeper minimum in 1 of 28 (by 7% of its binding). Cells about twice as large moved 10 barriers by 0.05 eV on average (1.5% of their mean, but 45% of the smallest), and their binding energies by up to 7%, though the cases that depend most on the k-mesh weren't among them. In 4 cases VASP, on the same structures, differed by up to 0.02 eV in the barrier (at most 8%) and up to 0.13 eV in the binding energy (29% of that one).", "definitions": "A minimum counts if the guest has pulled none of the sheet's atoms from its place and lies within 4.2 Å of the defect's axis, or else only where no other was found. A landing is the lowest such one that an atom dropped from that side relaxed into, which can lie within the sheet, or at which the proposed paths stopped at over 0.5 Å from the middle on that side, if the way from there has the same top. A barrier is the path's top over that landing, so it leaves out the energy to get away again afterwards. The binding energy is the free atom's and the empty sheet's, less that of the deepest minimum that counts, which needn't lie on the path. A height is over the sheet's middle plane, as that lies about the atom. The solid metal is α-Ga.", "empty_sheet": {"cell": "C60N6", "unstrained_lattice_constant_A": 2.455, "faces_are_alike": true, "widest_straight_channel_radius_to_the_nuclei_A": 2.84, "buckling_A": 0.01, "cell_moment_muB": {"r²SCAN+rVV10": 0.0, "HSE06+rVV10": 0.0, "rev-vdW-DF2": 0.0, "RPBE": 0.0}, "work_function_of_the_upper_face_eV": 4.77, "about": "This is the lowest form that was found from starts near the plain cut. One whose atoms have hopped to other sites could be lower.", "largest_move_as_the_opening_relaxed_A": 0.07}, "free_atom_moment_muB": {"r²SCAN+rVV10": 1.0, "HSE06+rVV10": 1.0, "rev-vdW-DF2": 1.0, "RPBE": 1.0}, "outcome": "In r²SCAN+rVV10 the opening holds the atom 2.8 eV more tightly than the perfect sheet does, so getting away costs more than passing.", "energies": {"barrier_from_above_eV": {"r²SCAN+rVV10": 0.11, "HSE06+rVV10": 0.03, "rev-vdW-DF2": 0.05, "RPBE": 0.09}, "binding_energy_eV": {"r²SCAN+rVV10": 3.74, "HSE06+rVV10": 3.63, "rev-vdW-DF2": 3.74, "RPBE": 3.13}, "top_over_the_free_atom_eV": {"r²SCAN+rVV10": -3.63, "HSE06+rVV10": -3.6, "rev-vdW-DF2": -3.68, "RPBE": -3.04}, "deepest_minimum_over_the_solid_metal_eV": {"r²SCAN+rVV10": -0.71}, "top_over_the_solid_metal_eV": {"r²SCAN+rVV10": -0.6}, "deepest_minimum_over_an_adatom_on_the_perfect_sheet_eV": {"r²SCAN+rVV10": -2.76, "HSE06+rVV10": -2.63, "rev-vdW-DF2": -2.72, "RPBE": -2.65}, "top_over_an_adatom_on_the_perfect_sheet_eV": {"r²SCAN+rVV10": -2.65, "HSE06+rVV10": -2.6, "rev-vdW-DF2": -2.67, "RPBE": -2.56}}, "agreement": {"barrier_from_above": "The 4 functionals span 0.08 eV (73% of r²SCAN+rVV10's value), and agree on the sign.", "binding_energy": "The 4 functionals span 0.61 eV (16% of r²SCAN+rVV10's value), and agree on the sign.", "top_over_the_free_atom": "The 4 functionals span 0.64 eV (18% of r²SCAN+rVV10's value), and agree on the sign."}, "landing_from_above": {"height_A": 0.73, "nearest_neighbours_A": {"N": [2.38, 2.39]}, "guest_hirshfeld_moment_muB": 0.0, "guest_bader_charge_e": 0.76, "largest_move_of_a_sheet_atom_A": 0.03, "cell_moment_muB": {"r²SCAN+rVV10": 0.0, "HSE06+rVV10": 0.0, "rev-vdW-DF2": 0.0, "RPBE": 0.0}, "work_function_of_the_upper_face_eV": 4.04}, "top_of_the_path": {"height_A": 0.0, "nearest_neighbours_A": {"N": [2.57, 2.57]}, "guest_hirshfeld_moment_muB": 0.0, "guest_bader_charge_e": 0.78, "largest_move_of_a_sheet_atom_A": 0.02, "cell_moment_muB": {"r²SCAN+rVV10": 0.0, "HSE06+rVV10": 0.0, "rev-vdW-DF2": 0.0, "RPBE": 0.0}, "work_function_of_the_upper_face_eV": 3.98, "energy_of_bending_the_sheet_alone_eV": 0.04}, "path": {"about": "From above to below, in r²SCAN+rVV10, without the finer mesh. Energies count from the landing from above, and the images' include the smearing's entropy.", "steps": [{"minimum_eV": 0.0, "height_A": 0.73, "nearest_neighbours_A": {"N": [2.38, 2.39]}}, {"hop": "climbed", "top_eV": 0.14, "images_height_A": [0.73, 0.45, 0.0, -0.45, -0.73], "images_eV": [0.0, 0.05, 0.14, 0.05, 0.0], "images_cell_moment_muB": [0, 0, 0, 0, 0]}, {"minimum_eV": 0.0, "height_A": -0.73, "nearest_neighbours_A": {"N": [2.38, 2.39]}}], "crosses_this_far_from_the_axis_A": 0.3}, "structures": {"about": "Cartesian positions in Å, from r²SCAN+rVV10, of the guest and of 24 of the sheet's atoms about its way.", "cell": [[14.728, 0.0, 0.0], [-7.364, 12.755, 0.0], [0.0, 0.0, 14.0]], "empty": ["C -1.16 3.50 0.00", "N 0.00 2.84 0.00", "C -1.22 4.94 0.00", "C 2.45 -2.76 0.00", "N 2.46 -1.42 0.00", "N 2.46 1.42 -0.01", "C 3.62 0.74 -0.01", "C 1.16 3.50 -0.01", "C 2.45 2.76 -0.01", "C 1.22 4.94 0.00", "C 3.62 -0.74 -0.01", "C 4.89 -1.41 -0.01", "C 4.89 1.41 -0.01", "C 3.67 3.53 -0.01", "C -3.62 0.74 0.01", "C -2.45 -2.76 0.01", "C -1.16 -3.50 0.01", "C -3.62 -0.74 0.01", "N -2.46 -1.42 0.01", "N -2.46 1.42 0.00", "C -3.66 3.53 0.00", "C -2.45 2.76 0.00", "N 0.00 -2.84 0.00", "C 1.16 -3.50 0.00"], "landing_from_above": ["Ga 0.34 0.58 0.72", "C -1.17 3.49 0.00", "N 0.01 2.83 0.00", "C -1.22 4.93 0.00", "C 2.44 -2.76 -0.01", "N 2.45 -1.42 -0.02", "N 2.44 1.43 0.00", "C 3.61 0.73 0.00", "C 1.19 3.52 0.00", "C 2.45 2.79 0.00", "C 1.23 4.94 0.00", "C 3.62 -0.74 -0.01", "C 4.89 -1.41 -0.01", "C 4.88 1.41 0.01", "C 3.66 3.53 0.01", "C -3.61 0.74 0.00", "C -2.45 -2.76 -0.01", "C -1.17 -3.50 -0.01", "C -3.62 -0.74 -0.01", "N -2.46 -1.42 -0.02", "N -2.45 1.42 -0.01", "C -3.66 3.53 0.01", "C -2.45 2.76 0.00", "N 0.00 -2.84 -0.02", "C 1.16 -3.50 -0.01"], "top_of_the_path": ["Ga 0.16 0.27 0.00", "C -1.17 3.50 0.00", "N 0.01 2.84 0.00", "C -1.22 4.93 0.00", "C 2.45 -2.76 0.00", "N 2.46 -1.42 0.00", "N 2.45 1.42 0.00", "C 3.62 0.74 0.00", "C 1.18 3.51 0.00", "C 2.45 2.78 0.00", "C 1.23 4.94 0.00", "C 3.62 -0.74 0.00", "C 4.89 -1.41 0.00", "C 4.88 1.41 0.00", "C 3.66 3.53 0.00", "C -3.62 0.74 0.00", "C -2.45 -2.77 0.00", "C -1.17 -3.51 0.00", "C -3.62 -0.74 0.00", "N -2.46 -1.42 0.00", "N -2.46 1.42 0.00", "C -3.67 3.53 0.00", "C -2.45 2.77 0.00", "N 0.00 -2.84 0.00", "C 1.17 -3.50 0.00"]}, "run_times": ["relaxation with r²SCAN+rVV10 in our DFT code (2 atoms): 4 s on 8 vCPUs (AMD EPYC).", "starting structures, relaxed by the learned potential PET-MAD-S 1.6 (66 atoms): 56 s on 4 vCPUs (AMD EPYC).", "r²SCAN+rVV10 relaxations in our DFT code, with searches for lower electronic states, 8 runs (66 to 67 atoms): 69 to 412 s each on 16 vCPUs (AMD EPYC, Intel Xeon).", "a search for resting places and paths, by the learned potential PET-MAD-S 1.6 (67 atoms): 92 s on 8 vCPUs (Intel Xeon).", "r²SCAN+rVV10 climbing elastic band in our DFT code, with a search for lower electronic states at its top, 2 runs (67 atoms): 424 to 483 s each on 16 vCPUs (Intel Xeon).", "single points in our DFT code, with searches for lower electronic states, by r²SCAN+rVV10, rev-vdW-DF2, RPBE, 4 runs (1 to 67 atoms): 186 to 756 s each on 16 vCPUs (AMD EPYC, Intel Xeon).", "HSE06+rVV10 single point in our DFT code, started from r²SCAN+rVV10's, with searches for lower electronic states, 2 runs (67 atoms): 34 to 35 s each on one H100.", "single points in our DFT code, with searches for lower electronic states, by r²SCAN+rVV10 (66 atoms): 138 s on 16 vCPUs (Intel Xeon).", "HSE06+rVV10 single point in our DFT code, started from r²SCAN+rVV10's, with searches for lower electronic states, 2 runs (1 to 66 atoms): 30 to 32 s each on one H200.", "r²SCAN+rVV10 relaxation of the solid metal in our DFT code (4 atoms): 29 s on 8 vCPUs (Intel Xeon)."]}